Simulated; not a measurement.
{"formula": "Sr2H3B5O11", "space_group": "C2", "property": "Bader charges", "method": {"name": "r²SCAN, with Bader's analysis of the density", "program": "our DFT code", "known_error": "In our tests on over 100 crystals, our DFT code's and VASP's mean charges of an element differed by 0.01 e in the median, and by about 0.3 e at most, in perchlorates, where our DFT code's match a calculation with all the electrons."}, "notes": ["Sites are numbered by element in the order of the structure's list, and are given only where an element's atoms differ by 0.05 e or more.", "A Bader charge is not an oxidation state: in a salt it's usually smaller, and in an alloy it also counts how the atoms share the space.", "Our own script averages the atoms' charges, and gives any maximum of the density on a bond between two like atoms of a non-metal or metalloid to those atoms.", "The remaining notes are on the crystal's structure and ground state.", "The gap in r²SCAN is typically 20 to 30% too narrow, by our tests."], "structure": {"cell": {"a": 10.231, "b": 8.017, "c": 6.384, "beta": 127.71}, "sites": [["Sr", "4c", 0.2033, 0, 0.9139], ["H", "2a", 0, 0.7256, 0], ["H", "4c", -0.0151, 0.6922, 0.7147], ["B", "2b", 0, 0.3839, 0.5], ["B", "4c", 0.0736, 0.2167, 0.2546], ["B", "4c", 0.2327, 0.4688, 0.4922], ["O", "2a", 0, 0.1391, 0], ["O", "4c", 0.0527, 0.2915, 0.7358], ["O", "4c", 0.0679, 0.7246, 0.8969], ["O", "4c", 0.1435, 0.4935, 0.5838], ["O", "4c", 0.1455, 0.0754, 0.4518], ["O", "4c", 0.2012, 0.3399, 0.3257]], "relaxed_in": "r²SCAN", "starting_structure": "a measured one from the Crystallography Open Database"}, "values": {"mean_charges_e": {"Sr": 1.69, "H": 0.6, "B": 2.43, "O": -1.57}, "charges_of_unlike_sites_e": {"H1": 0.64, "H2": 0.57, "O1": -1.63, "O2": -1.63, "O3": -1.31, "O4": -1.63, "O5": -1.63, "O6": -1.64}, "mean_basin_volumes_Å3": {"Sr": 16.7, "H": 2.1, "B": 1.3, "O": 14.6}}, "ground_state": {"method": "r²SCAN", "program": "our DFT code", "energy_above_hull_meV_per_atom": 0, "magnetic_order": "none"}, "run_times": {"this_property": ["Our DFT code, r²SCAN single point with Bader charges (21 atoms, 192 k-points): 17 s on 16 vCPUs (AMD EPYC)."]}}